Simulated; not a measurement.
{"formula": "CoAlO3", "space_group": "R-3", "property": "orbital make-up of the electronic states", "method": {"name": "r²SCAN+U (U = 2.3 eV on Co), with Löwdin's projections of the states", "program": "our DFT code", "known_error": "In our tests on eleven compounds of Cr to Ni, VASP's U, which acts on other orbitals than our DFT code's, gave the d states 1 to 9 points more of the valence edge, in one made the lowest empty state another band's, and moved the d states' centre up by up to 0.4 eV and the anion's p down by up to 0.6 in the five where those were compared, while another choice of orbitals often changes a share by 10 to 60% of itself."}, "notes": ["Our DFT code projects the states on free atoms' orbitals, made orthogonal by Löwdin's method, and our own script averages over energy, so counts and shares are approximate.", "A shell's centre is the mean energy of the middle 80% of its filled states, over all its element's atoms, and its marks are the means around their 10% and 90% points. Its count includes its share of the bonds, so a formally empty shell has one too.", "What a shell has below the lowest energy that is counted, as in the 2s bands of N, O and F, is left out, so its count can be short.", "Energies are from the valence-band top, and states are counted down to −12 eV. A shell may have gaps between its marks, so its centre is a mean and needn't be a level. Weight in a distant band can pull a mark far out, and the centre too.", "The U lowers the filled states of the shell that it acts on and raises the empty ones, so these figures depend on its size.", "The shares of the highest filled and the lowest empty state are means over any states that are degenerate with them. Those within 0.3 eV can differ, since a flatter band nearby can outweigh that state.", "The rest of the states lies in shells that aren't named, such as most elements' outer s, or in no orbital, as between the atoms. Most metals' empty p shells aren't projected on, so their neighbours' counts and shares take in part of that weight.", "The remaining notes are on the crystal's structure and ground state.", "In a compound of low-spin Fe, Co or Ni without moments, the gap in r²SCAN+U can be too wide as well as too narrow."], "structure": {"cell": {"a": 4.777, "c": 12.961}, "sites": [["Co", "6c", 0, 0, 0.1556], ["Al", "6c", 0, 0, 0.3537], ["O", "18f", 0.0008, 0.3048, 0.251]], "relaxed_in": "r²SCAN+U (U = 2.3 eV on Co)", "starting_structure": "a calculated one from the Materials Project"}, "values": {"filled_shells": {"Co 3d": {"electrons_per_atom": 7.2, "centre_eV": -1.78, "lower_mark_eV": -4.9, "upper_mark_eV": -0.3}, "Al 3p": {"electrons_per_atom": 0.6, "centre_eV": -4.32, "lower_mark_eV": -6.2, "upper_mark_eV": -1.2}, "O 2p": {"electrons_per_atom": 5.1, "centre_eV": -3.18, "lower_mark_eV": -6.1, "upper_mark_eV": -0.6}}, "shares_within_0.3_eV_of_the_valence_band_top_percent": {"Co 3d": 50, "O 2p": 48, "Al 3p": 1, "the rest": 1}, "shares_within_0.3_eV_of_the_conduction_band_bottom_percent": {"Co 3d": 70, "O 2p": 22, "Al 3p": 2, "the rest": 7}, "shares_of_the_highest_filled_state_percent": {"O 2p": 50, "Co 3d": 48, "Al 3p": 1, "the rest": 2}, "shares_of_the_lowest_empty_state_percent": {"Co 3d": 71, "O 2p": 19, "Al 3p": 2, "the rest": 8}}, "ground_state": {"method": "r²SCAN+U", "program": "our DFT code", "energy_above_hull_meV_per_atom": 48, "magnetic_order": "none"}, "run_times": {"this_property": ["Our DFT code, r²SCAN+U single point with density of states (10 atoms, 7×7×7 k-mesh, 14×14×14 k-mesh for the density of states): 13 s on 16 vCPUs (AMD EPYC)."]}}